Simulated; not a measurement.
{"formula": "Ca2UMoO6", "space_group": "R3", "property": "relaxed structure and formation energy", "method": {"name": "r²SCAN+U (U = 1 eV on uranium and 2.7 eV on Mo)", "program": "dft", "known_error": "On oxides and halides of Ce and uranium in our tests, it missed measured formation enthalpies by 0.04 eV per atom on average."}, "notes": ["A learned potential took the relaxation's first steps, and DFT finished it. No distortion of lower symmetry was looked for, except any that an order of spins or orbitals brings, so the crystal may be unstable against one.", "The values with spin–orbit coupling rest on a further run, with no atom moved and the spins started along c. All the others leave it out.", "The hull is built from a list of measured and predicted phases of these elements, in the same method. Most of those were relaxed by a learned potential and then loosely by DFT, which in a few left the potential's cell as it was.", "The energies of the metals with a U, and of O₂, F₂ and Cl₂, each have a shift that is fitted to measured formation enthalpies.", "A label such as Ca1 counts that element's sites, in the structure's order.", "The moments on uranium are the spins alone, without the orbital moment, which opposes the spin and is usually as large or larger. The real moments on uranium, and their order, may be quite different, or they may vanish.", "Uranium has no stable isotope, so this crystal is radioactive.", "The formation energy isn't corrected for spin–orbit coupling.", "The gap in r²SCAN+U may be too narrow, but a U on Mo or W can also open a gap in a crystal that is really a metal.", "r²SCAN+U can choose the wrong magnetic order, or give one to a crystal that really has none."], "caution": "Some of these results are doubtful; see the notes after them.", "structure": {"cell": {"a": 5.739, "c": 14.499}, "sites": [["Ca", "3a", 0, 0, 0], ["Ca", "3a", 0, 0, 0.4994], ["U", "3a", 0, 0, 0.7214], ["Mo", "3a", 0, 0, 0.2201], ["O", "9b", 0.07, 0.3528, 0.7955], ["O", "9b", 0.0675, 0.7178, 0.2949]], "relaxed_in": "r²SCAN+U (U = 1 eV on uranium and 2.7 eV on Mo)", "before_relaxation": {"source": "a calculated one from the Alexandria database", "space_group": "R3", "cell": {"a": 5.783, "c": 14.717}, "sites": [["Ca", "3a", 0, 0, 0], ["Ca", "3a", 0, 0, 0.4992], ["U", "3a", 0, 0, 0.7199], ["Mo", "3a", 0, 0, 0.219], ["O", "9b", 0.0683, 0.3496, 0.7941], ["O", "9b", 0.0682, 0.7172, 0.2947]]}}, "values": {"formation_energy_eV_per_atom": -3.106, "energy_above_hull_meV_per_atom": 23, "band_gap_eV": 2.35, "gap_is_direct": false, "least_direct_gap_eV": 2.46, "density_g_per_cm3": 6.15, "volume_Å3_per_atom": 13.78, "magnetic_order": "ferromagnetic", "kind_of_order_is_decided_in_this_method": true, "net_moment_μB_per_formula_unit": 4.0, "band_gap_with_spin_orbit_eV": 2.21, "dimensions_of_bonding": 3, "is_polar": true, "nearest_neighbours_Å": {"Mo–O": 2.13, "U–O": 2.15, "Ca–O": 2.32}, "neighbours": {"Ca1": "6 O (3 at 2.32 and 3 at 2.51 Å)", "Ca2": "6 O (3 at 2.32 and 3 at 2.52 Å)", "U": "6 O (3 at 2.15 and 3 at 2.16 Å) [UO₆ octahedron, angles 85 to 97°]", "Mo": "6 O (3 at 2.13 and 3 at 2.14 Å) [MoO₆ octahedron, angles 86 to 97°]", "O1": "1 Mo at 2.13 Å, 1 U at 2.15 Å and 2 Ca at 2.32 and 2.51 Å", "O2": "1 Mo at 2.14 Å, 1 U at 2.16 Å and 2 Ca at 2.32 and 2.52 Å"}, "shortest_distances_of_other_pairs_Å": {"Ca–Mo": 3.19, "Ca–U": 3.22}, "lowest_mixture_of_other_formulas": [{"formula": "Ca2U2O7", "space_group": "P-1", "share_of_atoms": 0.55, "formation_energy_eV_per_atom": -3.559, "structure_is_by_analogy": true}, {"formula": "CaMo2O4", "space_group": "Pnma", "share_of_atoms": 0.35, "formation_energy_eV_per_atom": -2.387, "structure_is_from": "the Materials Project"}, {"formula": "CaO", "space_group": "Fm-3m", "share_of_atoms": 0.1, "formation_energy_eV_per_atom": -3.293, "structure_is_from": "the Materials Project"}], "energy_above_that_mixture_meV_per_atom": 16}, "notes_on_the_results": {"notes": ["Through its 6 O, Ca1 shares a face with 1 Mo, edges with 3 U, and corners with 6 Ca (Ca–O–Ca 116°) and 3 Mo. Through its 6 O, Ca2 shares a face with 1 U, edges with 3 Mo, and corners with 6 Ca (Ca–O–Ca 116°) and 3 U. Through its 6 O, U shares a face with 1 Ca, edges with 3 Ca, and corners with 3 Ca and 6 Mo. Through its 6 O, Mo shares a face with 1 Ca, edges with 3 Ca, and corners with 3 Ca and 6 U.", "The formation energy is relative to fcc Ca, uranium's fitted energy, Mo's fitted energy and O₂'s fitted energy.", "The crystal lies 23 meV per atom above another structure of this formula, one from our own calculations in space group P2_1/c. That structure has a formation energy of −3.129 eV per atom and 13.4 Å³ per atom, and is listed with 20 atoms in its primitive cell. On its own mesh of k-points, that structure's gap is 2.4 eV in r²SCAN+U (a full calculation may find another magnetic order, and a gap that differs by about 1 eV).", "Occupations of the f and d shells' natural orbitals, out of 1 for each spin, with U = 2.7 eV on Mo and 1 eV on uranium: U, majority 1.00, 0.24 × 3, 0.09 × 3 and minority 0.16 × 3, 0.07 × 3, 0.00; Mo, majority 0.97 × 3, 0.29 × 2 and minority 0.26 × 2, 0.11 × 3. These 5f orbitals are found without spin–orbit coupling, which would mix them, so the real states are combinations of them.", "The electrons with a U may settle in several states, and this is the lowest that a search found in this cell.", "The band gap is indirect, from the zone-boundary point k = (0, 0.5, 1) to the zone-boundary point k = (0.5, 0, 0.5). Both edges of the gap belong to the majority spin. The least direct gap within one spin lies at a point near k = (0.64, −0.33, 0.43). Here k is in the reciprocal axes of the conventional cell."]}, "run_times": {"relaxation_and_ground_state": ["The learned potential PET-OMat, first guess at the structure, which DFT may not use (10 atoms): 8 s on 4 vCPUs (AMD EPYC).", "r²SCAN+U single point, 9 runs: from 7 s (10 atoms, 50 k-points, light settings) to 16 s (10 atoms, 50 k-points, spin-polarised, light settings) on 4 vCPUs, summing to 1.9 min.", "r²SCAN+U single point, 9 runs (spin-polarised): from 11 s (20 atoms, 32 k-points, light settings) to 7.2 min (40 atoms, 128 k-points) on 16 vCPUs (Intel Xeon), summing to 15 min.", "r²SCAN+U search for the lowest filling of the orbitals, 2 runs (10 atoms, 16 k-points, spin-polarised, light settings): 10 s each on 4 vCPUs.", "r²SCAN+U relaxation (10 atoms, 4×4×4 k-mesh, spin-polarised, 6 steps): 2.2 min on 4 vCPUs (Intel Xeon).", "r²SCAN+U relaxation (20 atoms, 256 k-points, spin-polarised, 4 steps): 14 min on 16 vCPUs (Intel Xeon).", "r²SCAN+U single point with band energies, 3 runs (10 atoms, 8×8×8 k-mesh, spin-polarised): from 29 s (bands at 45 k-points) to 55 s (bands at 80 k-points) on 16 vCPUs, summing to 2.3 min.", "r²SCAN+U single point with band energies (10 atoms, 50 k-points, bands at 17 k-points, spin-polarised): 36 s on 4 vCPUs (Intel Xeon).", "r²SCAN+U+SOC single point with band energies, 2 runs (10 atoms, 50 k-points): 35 s (bands at 17 k-points) and 1.8 min (with a search for the band edges over many further k-points) on 16 vCPUs.", "Together these used 9.5 vCPU-hours."]}}